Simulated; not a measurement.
{"formula": "YbPdGa", "space_group": "Pnma", "property": "Bader charges", "method": {"name": "r²SCAN, with Bader's analysis of the density", "program": "our DFT code", "known_error": "In our tests on over 100 crystals, our DFT code's and VASP's mean charges of an element differed by 0.01 e in the median, and by about 0.3 e at most, in perchlorates, where our DFT code's match a calculation with all the electrons."}, "notes": ["A Bader charge is not an oxidation state: in a salt it's usually smaller, and in an alloy it also counts how the atoms share the space.", "Our own script averages the atoms' charges, and gives any maximum of the density on a bond between two like atoms of a non-metal or metalloid to those atoms.", "Electrons between the atoms, as in an electride, count as an atom's unless the density has a maximum there.", "The values leave out spin–orbit coupling.", "The remaining notes are on the crystal's structure and ground state.", "r²SCAN binds trivalent Yb too weakly, by about 0.6 eV for each Yb atom beyond its usual error, and divalent YbCl₂ by 0.4, in our tests against measurement. It also puts Yb's filled 4f levels too high, which narrows the gap of a compound of divalent Yb or closes it."], "caution": "The crystal's structure or ground state is in some doubt; see the notes after the results.", "structure": {"cell": {"a": 6.927, "b": 4.399, "c": 7.635}, "sites": [["Yb", "4c", 0.0178, 0.25, 0.192], ["Pd", "4c", 0.2858, 0.25, 0.8955], ["Ga", "4c", 0.1676, 0.25, 0.5733]], "relaxed_in": "r²SCAN", "starting_structure": "a calculated one from the Materials Project"}, "values": {"mean_charges_e": {"Yb": 1.39, "Pd": -1.25, "Ga": -0.13}, "mean_basin_volumes_Å3": {"Yb": 16.2, "Pd": 23.8, "Ga": 18.1}}, "ground_state": {"method": "r²SCAN", "program": "our DFT code", "energy_above_hull_meV_per_atom": 0, "magnetic_order": "none"}, "notes_on_the_results": {"notes": ["The remaining notes are on the crystal's structure and ground state.", "Learned potentials relaxed some other structures of this formula and put them higher, and DFT didn't calculate them, so one may still be lower.", "Spin–orbit coupling takes the ground state's density of states at the Fermi level from 0.94 to 1.65 per eV per atom. So large a change may come from a sharp peak, and is then unreliable."]}, "run_times": {"this_property": ["Our DFT code, r²SCAN single point with Bader charges (12 atoms, 400 k-points): 29 s on 16 vCPUs (AMD EPYC)."]}}